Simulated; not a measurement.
{"formula": "SrCaGaGeN", "space_group": "P2_1/m", "property": "quasiparticle band gap", "method": {"name": "G₀W₀ from HSE06, without phonons or spin–orbit coupling, but for the values that name the coupling", "program": "dft", "known_error": "In our tests on six crystals whose gaps in r²SCAN are too narrow to start from, G₀W₀ from HSE06 without spin–orbit coupling was 0.1 to 0.5 eV wider than the measured gap."}, "notes": ["For the gap with spin–orbit coupling, each band edge is moved as the coupling moves it in r²SCAN.", "The DFT code gives the quasiparticle levels, and our own scripts extrapolate them in plane waves and k-points and interpolate them onto a denser mesh of k-points.", "Coordinates of k are in the reciprocal axes of the conventional cell."], "values": {"band_gap_eV": 0.83, "gap_type": "indirect", "valence_top_at": "Γ", "conduction_bottom_at": "near k = (0.36, 0.48, −0.35)", "least_direct_gap_eV": 1.64, "least_direct_gap_at": "Γ", "numerical_error_eV": 0.06, "quasiparticle_weight_at_valence_top": 0.77, "quasiparticle_weight_at_conduction_bottom": 0.78, "gap_between_the_same_states_in_HSE06_eV": 0.49, "gap_between_the_same_states_with_bare_exchange_eV": 4.8, "band_gap_with_spin_orbit_eV": 0.82, "least_direct_gap_with_spin_orbit_eV": 1.64}, "structure": {"cell": {"a": 6.769, "b": 3.995, "c": 8.494, "beta": 108.36}, "sites": [["Sr", "2e", 0.1914, 0.25, 0.3765], ["Ca", "2e", 0.1876, 0.25, 0.9669], ["Ga", "2e", 0.5345, 0.25, 0.7734], ["Ge", "2e", 0.6795, 0.25, 0.2882], ["N", "2e", 0.8276, 0.25, 0.8421]], "relaxed_in": "r²SCAN", "starting_structure": "a calculated one from the Open Quantum Materials Database"}, "ground_state": {"method": "r²SCAN", "program": "dft", "energy_above_hull_meV_per_atom": 0, "band_gap_eV": 0.2, "magnetic_order": "none"}, "notes_on_the_results": {"notes": ["On 70 k-points, with the screening and the empty bands cut off at 100 eV, G₀W₀'s gap is an unconverged 0.66 eV. Extrapolating the mesh, from 36 and 70 points, changes that by 0.00 eV. Extrapolating the basis, by runs with harder PAW files and cutoffs of up to 260 eV on a coarser mesh, and by a remainder that is fitted to higher cutoffs in small cells, changes it by +0.17 eV. An edge lies between the mesh's points, where the correction is interpolated. The numerical error is about ±0.06 eV, mostly from the basis.", "Spin–orbit coupling changes r²SCAN's gap by under 0.02 eV."]}, "run_times": {"this_property": ["G₀W₀@HSE06 quasiparticle energies with their ground state, 4 runs (10 atoms): from 18 s (2 k-points, 593 bands, 105 eV screening cutoff) to 56 s (2 k-points, 2,135 bands, 260 eV screening cutoff) on 16 vCPUs, summing to 2.4 min.", "G₀W₀@HSE06 quasiparticle energies with their ground state (10 atoms, 70 k-points, 547 bands, 100 eV screening cutoff): 46 s on 60 vCPUs (Intel Xeon).", "G₀W₀@HSE06 quasiparticle energies with their ground state (10 atoms, 2 k-points, 547 bands, 100 eV screening cutoff): 18 s on 4 vCPUs (Intel Xeon).", "r²SCAN single point with band energies, 2 runs (10 atoms, 96 k-points): 14 s (bands at 3 k-points) and 19 s (bands at 34 k-points) on 4 vCPUs (Intel Xeon).", "r²SCAN+SOC single point with band energies (10 atoms, 72 k-points, with a search for the band edges over many further k-points): 24 s on 16 vCPUs (Intel Xeon).", "Together these used 94 vCPU-minutes."]}}